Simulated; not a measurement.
{"formula": "Bi2OF4", "space_group": "C2/c", "property": "Seebeck coefficient against doping and temperature", "of": {"carriers": "holes"}, "method": {"name": "Boltzmann equation at a constant relaxation time, on HSE06's bands with spin–orbit coupling, as our own script fitted them to its levels and r²SCAN's", "program": "The DFT code and BoltzTraP2 26.3.1", "known_error": "In our only tests with gaps over 1 eV in r²SCAN, on three oxides and TiCoSb, whose gaps reach 2.2 eV, it fell short of all 14 measured coefficients, typically by a third."}, "notes": ["BoltzTraP2 interpolated the bands from 180 k-points that symmetry leaves distinct, and misses further points near the edges by about 1 meV.", "Each mass is that of one parabolic band with as many holes and the same conductivity or Seebeck coefficient.", "The values without an axis are for grains of all orientations side by side. In so low a symmetry the axes are the conductivity's principal ones, which are found anew at each doping and temperature.", "While one sign of carrier conducts, the coefficient depends on how the relaxation time changes with energy, and not on its length. The second set of values has scattering in proportion to the density of states, which in doped crystals missed measurements by more, nearly always falling short, and sometimes had the wrong sign.", "Doping only moves the Fermi level in the static crystal's bands, which is crude at 10²¹ per cm³. Phonon drag and polarons are left out, and whether the crystal can be so doped or so heated isn't calculated.", "The remaining notes are on the crystal's structure and ground state.", "With spin–orbit coupling a gap in r²SCAN is usually too narrow, so it needn't be nearer the real one than the gap without."], "caution": "Some of these results are doubtful; see the notes after them.", "values": {"net_doping_per_cm3": [1e+18, 1e+19, 1e+20, 1e+21], "seebeck_coefficient_microvolt_per_K": {"300 K": [712, 514, 316, 125], "600 K": [774, 576, 378, 182], "900 K": [812, 614, 416, 219]}, "seebeck_coefficient_with_scattering_by_density_of_states_microvolt_per_K": {"300 K": [685, 487, 290, 99], "600 K": [743, 545, 347, 149], "900 K": [783, 585, 386, 190]}, "seebeck_coefficient_by_axis_microvolt_per_K": {"best conducting": {"300 K": [710, 511, 313, 119], "600 K": [764, 566, 367, 169], "900 K": [798, 599, 401, 202]}, "second": {"300 K": [718, 520, 322, 134], "600 K": [791, 592, 394, 201], "900 K": [836, 637, 439, 244]}, "third": {"300 K": [716, 518, 323, 163], "600 K": [817, 619, 422, 228], "900 K": [852, 654, 455, 257]}}, "conductivity_over_relaxation_time_1e18_per_ohm_m_s": {"300 K": [0.0069, 0.069, 0.68, 6.3], "600 K": [0.0053, 0.053, 0.53, 4.8], "900 K": [0.0041, 0.041, 0.41, 3.8]}, "conductivity_over_relaxation_time_by_axis_1e18_per_ohm_m_s": {"best conducting": {"300 K": [0.015, 0.15, 1.5, 14], "600 K": [0.011, 0.11, 1.1, 9.8], "900 K": [0.0081, 0.08, 0.8, 7.2]}, "second": {"300 K": [0.0045, 0.044, 0.44, 4.2], "600 K": [0.0037, 0.037, 0.37, 3.5], "900 K": [0.0032, 0.032, 0.32, 3.0]}, "third": {"300 K": [0.0012, 0.012, 0.12, 1.1], "600 K": [0.0012, 0.012, 0.12, 1.2], "900 K": [0.0011, 0.011, 0.11, 1.1]}}, "fermi_level_below_the_valence_band_top_eV": {"300 K": [-0.16, -0.1, -0.04, 0.04], "600 K": [-0.37, -0.25, -0.13, 0.01], "900 K": [-0.6, -0.42, -0.24, -0.05]}, "conductivity_mass_in_electron_masses": {"300 K": [4.1, 4.1, 4.1, 4.5], "600 K": [5.3, 5.3, 5.3, 5.8], "900 K": [6.9, 6.9, 6.9, 7.4]}, "seebeck_mass_in_electron_masses": {"300 K": [5.4, 5.4, 5.4, 4.7], "600 K": [4.4, 4.4, 4.4, 4.1], "900 K": [3.9, 3.9, 3.9, 3.8]}, "highest_power_factor_over_relaxation_time_1e10_W_per_m_K2_s": {"300 K": 11, "600 K": 16, "900 K": 18}, "doping_at_that_power_factor_per_cm3": {"300 K": 5e+20, "600 K": 1e+21, "900 K": 1e+21}, "seebeck_coefficient_at_that_power_factor_microvolt_per_K": {"300 K": 173, "600 K": 185, "900 K": 219}, "gap_of_these_bands_eV": 4.96}, "structure": {"cell": {"a": 13.236, "b": 5.98, "c": 5.488, "beta": 115.07}, "sites": [["Bi", "8f", 0.1086, 0.2186, 0.1437], ["O", "4e", 0, 0.9817, 0.25], ["F", "8f", 0.0765, 0.3597, 0.5109], ["F", "8f", 0.2246, -0.013, 1.0075]], "relaxed_in": "r²SCAN", "starting_structure": "a calculated one from the Materials Project"}, "ground_state": {"method": "r²SCAN", "program": "dft", "energy_above_hull_meV_per_atom": 0, "magnetic_order": "none"}, "notes_on_the_results": {"notes": ["The bands are r²SCAN's, corrected by a fit to HSE06's own levels at 38 k-points. Near the edges the fit misses a point that is left out of it by about 2 meV, on average.", "The bands have a gap of 4.96 eV, against a gap of 4.13 eV in r²SCAN with spin–orbit coupling.", "Within 0.3 eV of their top, the valence bands have maxima at the zone-boundary point k = (0.5, 0.5, 0) (one valley), at the zone-boundary point k = (1, 0, −0.5) (one valley, 0.19 eV lower) and at the zone-boundary point k = (0, 0, 0.5) (one valley, 0.21 eV lower). Here k is in the reciprocal axes of the conventional cell. Valleys with a barrier of under 15 meV between them count as one.", "The highest power factor is sought among the dopings of 10¹⁷ to 10²¹ per cm³ that give the coefficient the carriers' own sign, and leave the Fermi level within 0.5 eV of the gap. At 900 K it is still rising at one of those limits.", "The remaining notes are on the crystal's structure and ground state.", "The crystal's relaxation moved far from the starting structure.", "Without spin–orbit coupling, a wide gap in r²SCAN of an oxide of Bi is typically within about 10% of the measured edge of absorption."]}, "run_times": {"this_property": ["r²SCAN+SOC single point with band energies, 5 runs (14 atoms, 48 k-points): from 12 s (bands at 7 k-points) to 69 s (bands at 78 k-points) on 16 vCPUs, summing to 2.2 min.", "Gaussian-process model of a hybrid's correction to the bands, 3 runs: 2 s each on 4 vCPUs (AMD EPYC), summing to 6 s.", "HSE06+SOC single point with band energies, 2 runs (14 atoms, 16 k-points, light settings): 56 s (bands at 13 k-points) and 83 s (bands at 18 k-points) on 16 vCPUs (AMD EPYC).", "BoltzTraP2, band interpolation and Boltzmann transport (14 atoms, 9 bands, 180 irreducible k-points): 6 s on 4 vCPUs (AMD EPYC).", "BoltzTraP2, band interpolation and search for valleys (14 atoms, 9 bands, 180 irreducible k-points): 4 s on 4 vCPUs (AMD EPYC).", "Together these used 74 vCPU-minutes."]}}